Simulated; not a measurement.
{"formula": "Ti3MoPd", "space_group": "Cmcm", "property": "orbital make-up of the electronic states", "method": {"name": "r²SCAN, with Löwdin's projections of the states", "program": "our DFT code", "known_error": "In our tests on 61 crystals, our DFT code and VASP agreed within 0.05 eV on a centre and 1 point on a share nine times in ten, but another choice of orbitals often changes a share by 10 to 60% of itself, and typically moves a centre by 0.1 eV, or by 0.3 for an early metal's d and 0.7 for a metal's p."}, "notes": ["Our DFT code projects the states on free atoms' orbitals, made orthogonal by Löwdin's method, and our own script averages over energy, so counts and shares are approximate.", "A shell's centre is the mean energy of the middle 80% of its filled states, over all its element's atoms, and its marks are the means around their 10% and 90% points. Its count includes its share of the bonds, so a formally empty shell has one too.", "Energies are from the Fermi level, and states are counted down to −12 eV, or −17 for Ti 3d and Mo 4d. A shell may have gaps between its marks, so its centre is a mean and needn't be a level. Weight in a distant band can pull a mark far out, and the centre too.", "Densities of states are of both spins, and are converged to about 5%, except beside narrow peaks and in dips. Those at the Fermi level are averaged over about 0.1 eV, so beside a steep edge they take in its tail.", "The rest of the states lies in shells that aren't named, such as most elements' outer s, or in no orbital, as between the atoms. Most metals' empty p shells aren't projected on, so their neighbours' counts and shares take in part of that weight."], "structure": {"cell": {"a": 4.43, "b": 15.926, "c": 4.438}, "sites": [["Ti", "4c", 0, 0.054, 0.25], ["Ti", "4c", 0, 0.2497, 0.25], ["Ti", "4c", 0, 0.4439, 0.25], ["Mo", "4c", 0, 0.8488, 0.25], ["Pd", "4c", 0, 0.6501, 0.25]], "relaxed_in": "r²SCAN", "starting_structure": "a calculated one from the Alexandria database"}, "values": {"filled_shells": {"Ti 3d": {"electrons_per_atom": 2.8, "centre_eV": -1.44, "lower_mark_eV": -4.0, "upper_mark_eV": -0.3}, "Mo 4d": {"electrons_per_atom": 5.7, "centre_eV": -1.59, "lower_mark_eV": -3.8, "upper_mark_eV": -0.6}, "Pd 4d": {"electrons_per_atom": 9.1, "centre_eV": -4.27, "lower_mark_eV": -4.8, "upper_mark_eV": -2.8}}, "states_at_the_fermi_level_per_eV_per_atom": 0.7, "mean_states_per_eV_per_atom_in_ranges_from_the_fermi_level": {"−1.5 to 0 eV": 1.32, "−0.3 to 0 eV": 0.91, "0 to 0.3 eV": 0.56, "0 to 1.5 eV": 0.95}, "shares_at_the_fermi_level_percent": {"Ti 3d": 65, "Mo 4d": 11, "Pd 4d": 4, "the rest": 20}, "states_at_the_fermi_level_per_eV_per_atom_of_its_element": {"Ti 3d": 0.76, "Mo 4d": 0.4, "Pd 4d": 0.14}}, "ground_state": {"method": "r²SCAN", "program": "our DFT code", "energy_above_hull_meV_per_atom": 25, "magnetic_order": "none"}, "notes_on_the_results": {"notes": ["Within 1.5 eV of the Fermi level the density of states, per eV and atom and averaged over about 0.1 eV, is highest (1.86) at −1.10 eV. It stays above half of that from −1.48 to −0.18 eV. Within 1.5 eV of the Fermi level it is lowest (0.54) at +0.20 eV."]}, "run_times": {"this_property": ["Our DFT code, r²SCAN single point with density of states (10 atoms, 8×8×8 k-mesh, 15×15×15 k-mesh for the density of states): 50 s on 16 vCPUs (Intel Xeon)."]}}